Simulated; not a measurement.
{"formula": "W2Ru5AlB2", "space_group": "P4/mbm", "property": "Mössbauer parameters", "of": {"nucleus": "99Ru"}, "method": {"name": "r²SCAN", "program": "dft", "known_error": "In our tests its isomer shifts missed 11 measured ones by 0.06 mm/s on average, of a range of 1.9."}, "notes": ["The parameters are for atoms at rest. Velocities are for the γ ray of 89.4 keV. The coupling is eQVzz, for the excited level's tabulated quadrupole moment Q of +231 mb (Stone, IAEA, INDC(NDS)-0833, 2021). A site's number counts its element's sites in the structure's order.", "The isomer shift is against Ru metal, from the density at the nucleus by a straight line that is fitted to the measured shifts of 11 sites. Four of those are complex ions, which we calculated in salts of our own choice. We haven't compared this nucleus's calculated couplings with measured ones.", "Spin–orbit coupling is left out, which can move the gradients at and beside W. In our tests it moved some heavy elements' by next to nothing, and Bi's in Bi₂Se₃ by over half."], "values": {"sites": {"Ru1": {"isomer_shift_mm_per_s": -0.08, "quadrupole_coupling_mm_per_s": 0.26, "Vzz_1e21_V_per_m2": 3.39, "asymmetry": 0.26, "Vzz_axis": "along c"}, "Ru2": {"isomer_shift_mm_per_s": -0.21, "quadrupole_coupling_mm_per_s": 0.26, "Vzz_1e21_V_per_m2": 3.33, "asymmetry": 0.45, "Vzz_axis": "at right angles to c"}}, "mean_isomer_shift_mm_per_s": -0.18}, "structure": {"cell": {"a": 9.233, "c": 2.893}, "sites": [["W", "4g", 0.1787, 0.6787, 0], ["Ru", "2c", 0, 0.5, 0.5], ["Ru", "8j", 0.0677, 0.2155, 0.5], ["Al", "2a", 0, 0, 0], ["B", "4g", 0.3748, 0.8748, 0]], "relaxed_in": "r²SCAN", "starting_structure": "a calculated one from the Alexandria database"}, "ground_state": {"method": "r²SCAN", "program": "dft", "energy_above_hull_meV_per_atom": 0, "magnetic_order": "none"}, "notes_on_the_results": {"notes": ["By Löwdin's projections, Ru1's d orbitals hold 7.21 electrons, and dxy + dx²−y² − (dxz + dyz)/2 − dz² is +0.03, with z along the axis of Vzz; Ru2's d orbitals hold 7.33 electrons, and dxy + dx²−y² − (dxz + dyz)/2 − dz² is +0.04, with z along the axis of Vzz. These counts move charge from anions to cations, so they compare only between sites with like neighbours, and to about 0.03 electron. A positive imbalance makes Vzz more positive, but uneven p orbitals, which aren't counted, often outweigh it."]}, "run_times": {"this_property": ["r²SCAN single point with electric field gradients, 2 runs (20 atoms): 12 s (352 k-points) and 17 s (750 k-points) on 16 vCPUs (AMD EPYC).", "r²SCAN single point (20 atoms, 352 k-points): 14 s on 16 vCPUs (AMD EPYC).", "Together these used 11 vCPU-minutes."]}}